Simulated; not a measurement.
{"formula": "TaCoB", "space_group": "Pnma", "property": "magnetic ground state among collinear orders", "method": {"name": "r²SCAN", "program": "dft", "known_error": "On metals of V to Ni other than oxides and halides in our tests, it told rightly whether a magnet has a net moment or is an antiferromagnet in 82 of 96, made strong magnets' net moments 14% too large on average, and gave moments to 13 of 22 that have no magnetic order. Its competing phases and elements may have used any of our builds. Put on one zero, their energies agreed within 0.13 meV per atom in nine of ten, but about one magnetic run in fifty ended in another state."}, "notes": ["The moments are spins alone, and a site's is that within a sphere whose radius is about 0.4 of its atom's shortest bond.", "The values with spin–orbit coupling rest on a further run, with no atom moved and the spins started along c. All the others leave it out.", "Moments that are too large can reverse the polarisation's sign, as they do in iron.", "r²SCAN puts the magnetic metals Cr, Fe and Co too low in energy beside many of their compounds, so one that has been made can seem unstable, most of all where that element is among its competing phases.", "In our tests r²SCAN made most magnetic metals' net moments too large, a few by over half. A weak moment can be several times too large, and even a large one may not be real."], "caution": "Some of these results are doubtful; see the notes after them.", "values": {"magnetic_order": "ferromagnetic", "kind_of_order_is_decided_in_this_method": false, "net_moment_μB_per_formula_unit": 0.41, "magnetisation_T": 0.15, "site_moments_μB": {"Co": 0.37}, "spin_polarisation_at_fermi_level_percent": -6, "with_spin_orbit": {"sizes_of_spin_moments_μB": {"Co": 0.25}, "net_spin_moment_μB_per_formula_unit": 0.27}, "without_it_on_the_same_k_points": {"sizes_of_spin_moments_μB": {"Co": 0.25}, "net_spin_moment_μB_per_formula_unit": 0.27}, "list_of_orders": [{"order": "parallel spins", "energy_meV_per_magnetic_atom": 0}, {"order": "spins opposed in all of the Co–Co pairs at 3.86 Å", "energy_meV_per_magnetic_atom": 1.7}, {"order": "no moments", "energy_meV_per_magnetic_atom": 1.8}]}, "structure": {"cell": {"a": 5.777, "b": 3.321, "c": 6.728}, "sites": [["Ta", "4c", 0.0248, 0.25, 0.182], ["Co", "4c", 0.1437, 0.25, 0.5601], ["B", "4c", 0.2721, 0.25, 0.8794]], "relaxed_in": "r²SCAN", "starting_structure": "a calculated one from the Open Quantum Materials Database"}, "ground_state": {"method": "r²SCAN", "program": "dft", "energy_above_hull_meV_per_atom": 41}, "notes_on_the_results": {"notes": ["By their coarse meshes of k-points, the list's energies can be several meV off.", "The polarisation is averaged over about 0.1 eV, and is negative since it favours the minority spin.", "The crystal lies 41 meV per atom above another structure of this formula, one built by analogy with a form of TaFeB, in space group P-62m.", "Another structure of this formula, one from the Materials Project in space group Pmmn, lies 32 meV per atom below the crystal.", "The magnetic order is undecided, since the lowest states are too close to rank with confidence. One of them has opposed spins and no net moment, and the values are for another. DFT often gives a metal weak moments that the real one lacks, so this one's may not be real.", "This is the lowest state found from 14 collinear starts. The list's distances and energies, per Co, are from rougher runs with fewer k-points, on the structure relaxed from parallel spins. With the two compared states relaxed and with the full k-points, the best other state lies 1.4 meV per Co higher.", "Its states at the Fermi level have no value with spin–orbit coupling, since the ground state and the further runs with it and without it don't all have the same net moment, which may or may not be the coupling's doing."]}}